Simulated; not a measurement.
{"formula": "Ca2PdSi2", "space_group": "C2/m", "property": "relaxed structure and formation energy", "method": {"name": "r²SCAN", "program": "dft", "known_error": "On alloys and other crystals with few anions or none in our tests, it missed measured formation enthalpies by 0.05 eV per atom and volumes by 1.5% on average. Its competing phases and elements may have used any of our builds. Put on one zero, their energies agreed within 0.13 meV per atom in nine of ten, but about one magnetic run in fifty ended in another state."}, "notes": ["A learned potential took the relaxation's first steps, and DFT finished it. No distortion of lower symmetry was looked for, except any that an order of spins or orbitals brings, so the crystal may be unstable against one.", "The hull is built from a list of measured and predicted phases of these elements, in the same method. Most of those were relaxed by a learned potential and then loosely by DFT, which in a few left the potential's cell as it was.", "In our tests the cohesive energies of 22 transition metals missed by 0.4 eV per atom on average, and a compound carries its elements' errors in proportion.", "The states at the Fermi level are averaged over about 0.1 eV.", "A label such as Ca1 counts that element's sites, in the structure's order.", "The formation energy is relative to fcc Ca, fcc Pd (ferromagnetic in r²SCAN, unlike the real metal; the moments lower that metal by about 10 meV per Pd atom) and diamond Si.", "Our list of phases has no other structure of this formula, so none was compared."], "values": {"formation_energy_eV_per_atom": -0.719, "energy_above_hull_meV_per_atom": 25, "cohesive_energy_eV_per_atom": 4.24, "band_gap_eV": 0.0, "states_at_fermi_level_per_eV_per_atom": 0.4, "unenhanced_sommerfeld_coefficient_mJ_per_K2_per_mol_of_atoms": 0.93, "density_g_per_cm3": 3.87, "volume_Å3_per_atom": 20.84, "magnetic_order": "none", "dimensions_of_bonding": 3, "is_polar": false, "nearest_neighbours_Å": {"Si–Si": 2.41, "Pd–Si": 2.52, "Ca–Si": 3.03}, "neighbours": {"Ca1": "7 Si at 3.03 to 3.37 Å, 4 Pd (2 at 3.09, 1 at 3.10 and 1 at 3.11 Å) and 4 Ca (1 at 3.59, 2 at 3.66 and 1 at 3.74 Å)", "Ca2": "6 Si at 3.03 to 3.15 Å, 2 Pd at 3.28 Å and 6 Ca at 3.54 to 3.79 Å", "Pd": "4 Si (2 at 2.52, 1 at 2.60 and 1 at 2.62 Å) and 6 Ca at 3.09 to 3.28 Å", "Si1": "1 Si at 2.47 Å, 3 Pd (2 at 2.52 and 1 at 2.62 Å) and 6 Ca at 3.03 to 3.37 Å", "Si2": "1 Si at 2.41 Å, 1 Pd at 2.60 Å (Si–Si–Pd 119°) and 7 Ca at 3.03 to 3.15 Å"}, "shortest_distances_of_other_pairs_Å": {"Pd–Pd": 3.44}, "lowest_mixture_of_other_formulas": [{"formula": "Ca3Pd2Si2", "space_group": "Pbcm", "share_of_atoms": 0.467, "formation_energy_eV_per_atom": -0.791, "structure_is_from": "Alexandria"}, {"formula": "Ca2PdSi3", "space_group": "P6/mmm", "share_of_atoms": 0.4, "formation_energy_eV_per_atom": -0.733, "structure_is_by_analogy": true}, {"formula": "CaSi", "space_group": "Cmcm", "share_of_atoms": 0.133, "formation_energy_eV_per_atom": -0.609, "structure_is_from": "the Materials Project"}], "energy_above_that_mixture_meV_per_atom": 25}, "structure": {"cell": {"a": 10.505, "b": 4.359, "c": 10.406, "beta": 119}, "sites": [["Ca", "4i", 0.0044, 0, 0.3224], ["Ca", "4i", 0.1918, 0, 0.1113], ["Pd", "4i", 0.2702, 0, 0.6368], ["Si", "4i", 0.3662, 0, 0.4465], ["Si", "4i", 0.4922, 0, 0.1115]], "relaxed_in": "r²SCAN", "before_relaxation": {"source": "a calculated one from the Open Quantum Materials Database", "space_group": "C2/m", "cell": {"a": 10.527, "b": 4.364, "c": 10.4, "beta": 118.9}, "sites": [["Ca", "4i", 0.0041, 0, 0.3221], ["Ca", "4i", 0.1919, 0, 0.1106], ["Pd", "4i", 0.2706, 0, 0.6386], ["Si", "4i", 0.3663, 0, 0.4464], ["Si", "4i", 0.4915, 0, 0.1117]]}}, "notes_on_the_results": {"notes": ["The relaxed crystal is itself among the listed phases, one from OQMD.", "No moments survive from a start with parallel spins."]}, "run_times": {"relaxation_and_ground_state": ["The learned potential PET-MAD, first guess at the structure, which DFT may not use (10 atoms): 10 s on 4 vCPUs (AMD EPYC).", "r²SCAN single point, 2 runs (10 atoms): 9 s (192 k-points, light settings) and 14 s (60 k-points, spin-polarised) on 4 vCPUs (AMD EPYC).", "r²SCAN single point, 2 runs (10 atoms): 11 s (480 k-points) and 14 s (192 k-points, spin-polarised, light settings) on 16 vCPUs (AMD EPYC).", "r²SCAN relaxation (10 atoms, 240 k-points, 5 steps): 15 s on 16 vCPUs (AMD EPYC).", "r²SCAN single point with band energies (10 atoms, 240 k-points, bands at 282 k-points): 22 s on 16 vCPUs (AMD EPYC).", "Together these used 19 vCPU-minutes."]}}